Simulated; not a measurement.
{"property": "adsorption energy", "adsorbate": "CO", "adsorbate_name": "carbon monoxide", "adsorbate_formula": "CO", "surface": "bare Al(111)", "series": ["Adsorption of light diatomic gases on bare Al(111), changing the molecule", "Adsorption of CO on the close-packed faces of bare metals, changing the metal"], "definition": "The energy of the slab with one adsorbate, less those of the relaxed clean slab and the free adsorbate, so that a negative one means binding. It has no zero-point, thermal or spin–orbit term.", "method": "Plane-wave PAW DFT, with a dipole correction and Gaussian smearing of 0.2 eV, extrapolated to none. r²SCAN+rVV10 relaxed the slabs at a cutoff of 570 eV with a shifted 2×2 mesh, and their energies are single points with a Γ-centred 3×3 mesh. rev-vdW-DF2, vdW-DF2 and RPBE each relaxed the lowest structure and its references again, with no search of its own (so a looser form may be lower in it) and with the slab scaled to its own lattice, at 510 eV (570 for vdW-DF2). The free adsorbate is in a box, at Γ with 0.01 eV of smearing. The DFT code's cutoffs are the middle of a smooth edge, and its single points have its search for lower electronic states. The slab's runs have no spin.", "slab": "The slab was cut from the bulk crystal, with 4 atomic layers. The lowest 2 are held at the bulk's places. Its cell has 64 Al, and one adsorbate on one side, which is 0.91 per nm².", "search": "The learned potential PET-MAD with D3 and another learned potential proposed poses from 208 starts and 24 further moves. DFT took a few steps in 10 trials, and went on to relax 5. The search was for the whole molecule, and didn't look for its reactions, whose products may lie much lower. Starts were put in contact, so a barrier may lie between the gas and a structure here.", "known_errors": "Against 21 measured energies of atoms, CH₃, CO and NO on late transition metals, most at a higher coverage than ours, r²SCAN+rVV10 failed our check. It missed them by 0.55 eV on average (23% of their mean), always binding too strongly, and changes between like cases by 0.14 eV (38%). The other methods' errors in the energies were 20% in rev-vdW-DF2, 8% in vdW-DF2 and 8% in RPBE. For CO and NO alone r²SCAN+rVV10's error was 51%, and it put CO on another site on 4 of 5 metals where it is measured on top. Against the RPA on its own structures, on Cu, Ru, Mo and TiN, r²SCAN+rVV10 bound molecules more strongly by 0.42 eV on average (44%, in 38 cases), and atoms and radicals by 0.45 eV (12%, in 17). rev-vdW-DF2 did so by 21% and 13%. In 70 random cases, two searches that were at least as thorough as this one differed by over 0.05 eV in five (by up to 1.2 eV, or about 50%), and in a sixth only one of them found a minimum with the molecule whole. So a lower structure is missed in a few per cent or more. In 25 cases, 1.3 to 2 times the area moved the energy by 0.02 eV on average (1%), and 0.19 at most. On ten metallic faces two more held layers moved CO's and O's energies by 0.06 eV on average (2%), and by 0.13 at most.", "adsorption_energy_eV": {"r²SCAN+rVV10": -0.54, "rev-vdW-DF2": -0.5, "vdW-DF2": -0.23, "RPBE": -0.23}, "agreement": "The 4 functionals agree on the sign. They span 0.31 eV, or 57% of r²SCAN+rVV10's value.", "in_r²SCAN+rVV10": {"geometry": {"about": "A bond here is a distance within 0.4 Å of the sum of two covalent radii, or 0.3 Å with H.", "binding": "Its C is bonded to 1 Al of the surface.", "bonds_to_the_surface": {"adsorbate C to surface Al": {"ang": [2.01], "bond_index_ICOBI": [0.69]}}, "height_of_its_lowest_C_over_the_outermost_Al_ang": 2.07, "its_most_changed_bonds_free_and_adsorbed_ang": {"C–O": [[1.126, 1.143]]}, "largest_move_in_the_slab_but_for_H_ang": {"Al": 0.06}, "shortest_distance_to_its_periodic_images_ang": 11.28}, "parts_of_the_energy_eV": {"straining_the_slab": 0.0, "straining_the_adsorbate": 0.02, "joining_the_two_in_those_shapes": -0.56}, "rVV10's_term_within_the_whole_eV": -0.1, "bader_charges_e": {"warning": "Some basins in these runs were ill defined or lay off the nuclei, so these charges are less sure than usual.", "net_on_the_adsorbate's_atoms": -0.48, "at_its_closest_bonds_before_and_after": {"adsorbate C": [1.21, 0.68], "surface Al": [0.01, 0.63]}}, "dipole_of_the_free_adsorbate_debye": 0.18, "work_function_clean_and_covered_eV": [4.17, 4.22], "vibrations": {"about": "Harmonic and unscaled. The slab is fixed but for atoms bonded to the adsorbate (unless 6.5 or more times as heavy as their partner), so some modes are partly the slab's. The zero-point change is with all of it fixed. The adsorbed list has only modes with over 12% of their kinetic energy on the adsorbate. Modes against the surface are rough, and those under 100 cm⁻¹ aren't listed.", "free_per_cm": [2196], "adsorbed_per_cm": [2018, 402, 302, 291, 115], "change_of_zero_point_energy_on_adsorption_eV": 0.04}, "other_relaxed_structures": [{"binding": "Its C is bonded to 2 Al of the surface.", "closest_bonds": ["adsorbate C to surface Al, 2.14 Å", "adsorbate C to surface Al, 2.16 Å"], "energy_from_the_same_zero_eV": -0.43}, {"binding": "Its O is bonded to 1 Al of the surface; its C is bonded to 3 Al of the surface.", "closest_bonds": ["adsorbate O to surface Al, 1.85 Å", "adsorbate C to surface Al, 2.00 Å"], "energy_from_the_same_zero_eV": -0.37}], "structure": {"about": "In Å, from the slab's nearest atom, with z along the outward normal.", "cell_ang": [[11.281, 0.0, 0.0], [-5.641, 9.77, 0.0], [0.0, 0.0, 24.0]], "adsorbate": ["C 0.06 -0.03 2.01", "O 0.08 -0.04 3.15"], "nearest_atoms_of_the_slab": ["Al 0.00 0.00 0.00", "Al 2.83 0.00 -0.07", "Al 1.42 -2.45 -0.07", "Al 1.41 2.45 -0.10", "Al -1.41 -2.45 -0.10", "Al -1.42 2.45 -0.08", "Al -2.83 0.01 -0.08", "Al 1.41 0.80 -2.40", "Al 0.01 -1.62 -2.40", "Al -1.40 0.81 -2.40"]}}, "as_the_other_functionals_relaxed_it": {"rev-vdW-DF2": {"lattice_longer_by_percent": 1.3, "bond_from_its_C_to_Al_ang": 2.02}, "vdW-DF2": {"lattice_longer_by_percent": 2.6, "bond_from_its_C_to_Al_ang": 2.06}, "RPBE": {"lattice_longer_by_percent": 1.9, "bond_from_its_C_to_Al_ang": 2.04}}, "orbital_levels_from_the_vacuum_eV": {"about": "An empty level within 1.2 eV of the vacuum is left out.", "r²SCAN+rVV10": {"free_adsorbate": {"highest_filled": -9.43, "lowest_empty": -1.61}}}, "runs_below": "They are those on the slab with its adsorbate, and any that ran out of memory. The references' had like inputs, and are left out with their warnings. The first steps were stopped after six on purpose, which the DFT code can call a failure.", "run_times": ["relaxations with a learned potential, and not DFT (66 atoms): 15 s on one shared H100.", "search for poses with the learned potential PET-MAD-S 1.6.0 and D3 (66 atoms): 400 s on 16 vCPUs (Intel Xeon).", "r²SCAN+rVV10 first steps from several poses in the DFT code, 3 runs (66 atoms): 176 to 312 s each on 8 vCPUs (AMD EPYC).", "r²SCAN+rVV10 relaxation, 3 runs (66 atoms): 57 to 79 s each on 8 vCPUs (AMD EPYC).", "r²SCAN+rVV10 forces at displaced structures, for vibrations, in the DFT code (66 atoms): 475 s on 8 vCPUs (AMD EPYC).", "r²SCAN+rVV10 single point, 3 runs (66 atoms): 37 to 126 s each on 8 vCPUs (AMD EPYC).", "rev-vdW-DF2 relaxation (66 atoms): 82 s on 8 vCPUs (AMD EPYC).", "rev-vdW-DF2 single point (66 atoms): 37 s on 8 vCPUs (AMD EPYC).", "vdW-DF2 relaxation (66 atoms): 79 s on 8 vCPUs (AMD EPYC).", "vdW-DF2 single point (66 atoms): 46 s on 8 vCPUs (AMD EPYC).", "RPBE relaxation (66 atoms): 96 s on 8 vCPUs (AMD EPYC).", "RPBE single point (66 atoms): 24 s on 8 vCPUs (AMD EPYC)."]}